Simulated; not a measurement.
{"formula": "Rb3Mn2GeBr9", "space_group": "P-3m1", "property": "effective masses", "method": {"name": "r²SCAN+U+rVV10 without spin–orbit coupling or phonons, as the bare bands' conductivity masses, averaged over each edge's carriers at 300 K", "program": "The DFT code and BoltzTraP2 26.3.1", "known_error": "We have no test on magnets, whose masses depend strongly on the functional and the U."}, "notes": ["A carrier's mass is the harmonic mean over directions.", "The distance to the next band is the least at one k-point, among the states within 0.1 eV of the edge.", "The moments are held in their order, which a real crystal may have lost at 300 K. Another order, even of nearly the same energy, can halve or double a heavy mass.", "These masses can depend strongly on the U, and with the same U two codes differed by a quarter in one of our tests. Real carriers in such a crystal may hop as small polarons, which are left out.", "The remaining notes are on the crystal's structure and ground state.", "In our tests on five chlorides and bromides, the gap in r²SCAN with a U was up to 1.5 eV too narrow.", "r²SCAN+U+rVV10 can choose the wrong magnetic order, or give one to a crystal that really has none."], "caution": "The crystal's structure or ground state is in some doubt; see the notes after the results.", "values": {"electron_mass_mₑ": 0.38, "electron_masses_by_direction_mₑ": {"in the ab plane": 0.33, "along c": 0.53}, "electron_density_of_states_mass_mₑ": 0.37, "effective_density_of_conduction_states_at_300_K_per_cm3": 5.7e+18, "conduction_bottom_at": "A", "distance_to_the_next_conduction_band_of_its_spin_eV": 0.84, "hole_mass_mₑ": 1.2, "hole_masses_by_direction_mₑ": {"in the ab plane": 0.84, "along c": 6.5}, "hole_density_of_states_mass_mₑ": 2.0, "effective_density_of_valence_states_at_300_K_per_cm3": 7.2e+19, "valence_top_at": "K", "distance_to_the_next_valence_band_of_its_spin_eV": 0.79}, "structure": {"cell": {"a": 7.603, "c": 9.314}, "sites": [["Rb", "1a", 0, 0, 0], ["Rb", "2d", "1/3", "2/3", 0.3333], ["Mn", "2d", "1/3", "2/3", 0.8373], ["Ge", "1b", 0, 0, 0.5], ["Br", "3e", 0.5, 0, 0], ["Br", "6i", 0.1695, 0.8305, 0.6706]], "relaxed_in": "r²SCAN+U+rVV10 (U = 1.7 eV on Mn)", "starting_structure": "a calculated one from the Alexandria database"}, "ground_state": {"method": "r²SCAN+U+rVV10", "program": "dft", "energy_above_hull_meV_per_atom": 31, "magnetic_order": "antiferromagnetic"}, "notes_on_the_results": {"notes": ["The remaining notes are on the crystal's structure and ground state.", "In rougher runs, whose k-points may differ, another magnetic order lies only 1.9 meV per Mn above the one that is given, and has a gap in r²SCAN+U+rVV10 that is about 0.4 eV narrower."]}, "run_times": {"this_property": ["r²SCAN+U+rVV10 single point with band energies, 6 runs (15 atoms, 100 k-points, spin-polarised): from 26 s (bands at 22 k-points) to 3.3 min (bands at 320 k-points) on 16 vCPUs (Intel Xeon), summing to 8.4 min.", "BoltzTraP2, band interpolation and Boltzmann transport (15 atoms, 4 bands, 406 irreducible k-points): 9 s on 4 vCPUs (AMD EPYC).", "Together these used 2.2 vCPU-hours."]}}